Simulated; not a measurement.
{"material": "P6₃/mmc ZrNi₃(10-11) on Pmmn Ag₃Sn(100)", "family": "joints between two conductors", "design": {"substrate": "Ag3Sn", "film": "ZrNi3", "fit": 1}, "method": "One abrupt interface between two stoichiometric slabs in vacuum, at 0 K, with the film strained to the substrate. Indices are on the axes of each space group's standard setting. Each crystal was relaxed beforehand in r²SCAN+rVV10 in VASP. The learned potential PET-MAD ranked its faces and endings, and with D3 chose the arrangement, and but for magnetic metals and some other magnets set the film's thinning and inner displacements and each slab's far face, which DFT holds as they are. r²SCAN+rVV10 in our DFT code (PAW, 480 eV, dipole correction) relaxed up to 6 Å on each side of the interface, and the same atoms of each slab alone, for up to three pairs of endings. The values are those of the pair with the highest work of separation less the cost of its two cuts, which is the potential's less what the bare slabs gain in DFT.", "check_against_measurements": {"summary": "The works were compared with published values for 30 pairs. The 6 pairs of solid elements, whose values rest on estimated surface energies, were 0.27 J/m² off (root mean square), but the 24 of a metal on a carbide, nitride or boride, mostly measured as liquid drops and then raised by 28% (the median by which the solid metals' calculated surface energies exceed their liquids' measured surface tensions), were 1.3 J/m² too high on average, and their differences hardly beat predicting none (1.15 against 1.26 J/m²). The work functions of 41 faces, nearly all of elements, were 0.31 eV off, and 0.11 eV too low on average. Works between other compounds, and the distance, are unchecked. About a fifth of the library was added after this comparison: most of its magnets, ordered alloys and semimetals, every crystal of over 24 atoms, and those with Pr, Nd or a noble gas.", "properties": {"work of separation": {"bar": "missed, with an error in a change of 1.18 J/m², against a bar of 0.45 and 1.44 for predicting no change", "least_change_taken_as_resolved": "1.45 J/m²"}, "contact potential": {"bar": "missed, with an error in a change of 0.41 eV, against a bar of 0.30 and 0.82 for predicting no change", "least_change_taken_as_resolved": "0.45 eV"}}}, "warnings": ["Nothing tests how far the two crystals would react in time, or whether this interface could be grown. Other faces, endings or oxygen contents can give very different values."], "substrate": {"formula": "Ag3Sn", "space_group": "Pmmn", "lattice_lengths_A": [4.764, 6.022, 5.165], "face": "(100)", "cells_in_the_ending": 1, "outer_planes_before_relaxing": "Ag₃Sn, Ag₃Sn at 2.4 Å", "on_the_relaxed_bare_face": "each element's outermost atom lies at a depth of 0.0 Å for Sn and 0.1 Å for Ag", "bare_work_function_eV": 4.57}, "film": {"formula": "ZrNi3", "space_group": "P6_3/mmc", "lattice_lengths_A": [5.248, 5.248, 4.263], "face": "(10-11)", "cells_in_the_ending": 1, "outer_planes_before_relaxing": "Ni₂, Ni₂ at 0.6 Å, ZrNi at 1.6 Å, ZrNi at 2.1 Å", "on_the_relaxed_bare_face": "each element's outermost atom lies at a depth of 0.0 Å for Ni and 1.4 Å for Zr", "note": "The lattice lengths are the unstrained crystal's, and the bare levels the strained film's.", "bare_work_function_eV": 4.71}, "fit": "2 cells of ZrNi₃(10-11) on 2 of Ag₃Sn(100), with [1-210] along [001], in 62.2 Å² and 104 atoms; the film is strained by −1.6% and −3.4% in the plane and +2.5% along its normal", "values": {"work_of_separation_J_per_m2": 3.21, "shortest_distance_across_A": 2.48, "contact_potential_eV": 0.14}, "standard_errors": {"work_of_separation_J_per_m2": 0.11, "contact_potential_eV": 0.12, "shortest_distance_across_A": 0.01}, "definitions": {"work_of_separation_J_per_m2": "The energy to part the interface into two relaxed slabs, with the film still strained.", "shortest_distance_across_A": "The shortest distance between an atom of the substrate and one of the film.", "contact_potential_eV": "The film's work function less the substrate's, on the bare faces that join.", "standard_errors": "Rough allowances for tied endings, a field in a slab, charge in r²SCAN's bands or a semimetal's gap on the k-mesh. They aren't statistical, and leave out the method's own error."}, "search": ["the learned potential PET-MAD, with D3's dispersion, relaxed 30 placings of 3 pairs of endings, and has a work of separation of 3.24 J/m² for this one", "Ag₃Sn ends, before relaxing and in one cell of its face, in Ag₃Sn, Ag₃Sn at 2.4 Å", "ZrNi₃ ends, before relaxing and in one cell of its face, in Ni₂, Ni₂ at 0.6 Å, ZrNi at 1.6 Å, ZrNi at 2.1 Å"], "other_endings": ["in the same DFT with ZrNi₃ ending in Ni₂, ZrNi at 1.0 Å, ZrNi at 1.5 Å, Ni₂ at 2.5 Å, which ranks 0.11 J/m² behind: contact potential −0.10 eV and work of separation 2.99 J/m², with a bare work function of 4.46 eV for ZrNi₃ and Ni–Sn nearest across (its joined cell's furthest atom, of Ag, moved 0.67 Å)", "in the same DFT with ZrNi₃ ending in ZrNi, ZrNi at 0.5 Å, Ni₂ at 1.5 Å, Ni₂ at 2.1 Å, which ranks 0.58 J/m² behind: contact potential −0.62 eV and work of separation 2.64 J/m², with a bare work function of 3.95 eV for ZrNi₃ and Ni–Ag nearest across (its joined cell's furthest atom, of Sn, moved 0.65 Å)", "another pair of endings ties with the first, in this ranking or in the potential's alone, so its values could have come first"], "bonding": "shortest distance across 2.48 Å (Ni–Sn, the film's atom first); contacts within 1.17 times their covalent radii and 0.7 Å of both atoms' shortest: Ni–Sn 12.9 per nm² at 2.48–3.04 Å, Ni–Ag 30.5 per nm² at 2.54–3.05 Å, Zr–Ag 1.6 per nm² at 3.04 Å", "structure": {"cell_A": [[5.165, 0.0, 0.0], [0.0, 12.043, 0.0], [0.0, 0.0, 38.4]], "symbols": "Ag Ag Ag Sn Ag Ag Ag Sn Ag Ag Ag Sn Ag Ag Ag Sn Ag Ag Ag Sn Ag Ag Ag Sn Ag Ag Ag Sn Ag Ag Ag Sn Ag Ag Ag Sn Ag Ag Ag Sn Zr Ni Ni Zr Ni Ni Ni Ni Zr Ni Ni Zr Ni Ni Ni Ni Zr Ni Ni Zr Ni Ni Ni Ni Zr Ni Ni Zr Ni Ni Ni Ni Zr Ni Ni Zr Ni Ni Ni Ni Zr Ni Ni Zr Ni Ni Ni Ni Zr Ni Ni Zr Ni Ni Ni Ni Zr Ni Ni Zr Ni Ni Ni Ni", "substrate_atoms": 40, "positions_from_the_learned_potential_A": [[0.9, 3.01, 7.88], [3.45, 4.54, 7.9], [3.45, 1.49, 7.9], [0.9, 0.0, 7.64], [4.31, 0.0, 10.25], [1.71, 4.56, 10.24], [1.71, 1.46, 10.24], [4.27, 3.01, 10.26], [0.89, 3.01, 12.65], [3.42, 4.52, 12.65], [3.42, 1.51, 12.65], [0.87, 0.0, 12.65], [4.26, 0.0, 15.06], [1.76, 4.46, 15.02], [1.65, 1.45, 15.07], [4.33, 3.04, 14.98], [0.85, 2.83, 17.76], [3.4, 4.64, 17.37], [3.42, 1.77, 17.22], [0.84, 11.7, 17.5], [0.9, 9.03, 7.88], [3.45, 10.56, 7.9], [3.45, 7.51, 7.9], [0.9, 6.02, 7.64], [4.31, 6.02, 10.25], [1.71, 10.58, 10.24], [1.71, 7.48, 10.24], [4.27, 9.03, 10.26], [0.89, 9.03, 12.65], [3.42, 10.54, 12.65], [3.42, 7.53, 12.65], [0.87, 6.02, 12.65], [4.26, 6.04, 14.98], [1.75, 10.5, 15.08], [1.64, 7.51, 15.05], [4.32, 9.08, 15.0], [0.86, 8.77, 17.93], [3.41, 10.54, 17.47], [3.43, 7.7, 17.19], [0.82, 5.67, 17.41], [3.42, 3.64, 30.76], [0.84, 3.38, 30.59], [0.84, 0.08, 30.14], [3.42, 11.98, 30.33], [4.72, 1.94, 29.23], [2.12, 1.94, 29.23], [2.06, 4.36, 28.67], [4.78, 4.37, 28.67], [0.84, 0.34, 27.58], [3.42, 0.24, 27.61], [0.84, 2.9, 27.14], [3.42, 2.8, 27.06], [4.79, 4.79, 26.05], [2.04, 4.79, 26.06], [4.63, 1.17, 25.47], [2.2, 1.17, 25.47], [0.84, 3.15, 24.43], [3.42, 3.08, 24.38], [3.42, 11.73, 23.99], [0.83, 11.63, 23.91], [2.21, 1.59, 22.9], [4.63, 1.59, 22.9], [4.62, 3.98, 22.31], [2.22, 3.98, 22.31], [3.42, 11.96, 21.31], [0.84, 11.92, 21.24], [3.42, 2.51, 20.78], [0.84, 2.43, 20.75], [2.2, 4.33, 19.67], [4.64, 4.33, 19.66], [2.17, 0.89, 19.26], [4.66, 0.89, 19.26], [0.84, 9.66, 30.76], [3.42, 9.4, 30.59], [3.42, 6.1, 30.14], [0.84, 5.96, 30.33], [2.14, 7.96, 29.23], [4.7, 7.96, 29.23], [4.64, 10.39, 28.67], [2.2, 10.39, 28.67], [3.42, 6.36, 27.58], [0.84, 6.26, 27.61], [3.42, 8.92, 27.14], [0.84, 8.82, 27.06], [2.21, 10.81, 26.05], [4.62, 10.81, 26.06], [2.05, 7.19, 25.47], [4.79, 7.19, 25.47], [3.42, 9.17, 24.43], [0.84, 9.07, 24.35], [0.83, 5.73, 23.98], [3.42, 5.64, 23.9], [4.77, 7.61, 22.82], [2.06, 7.61, 22.82], [2.04, 9.98, 22.27], [4.8, 9.98, 22.27], [0.84, 5.91, 21.29], [3.42, 5.86, 21.17], [0.83, 8.52, 20.72], [3.41, 8.5, 20.59], [4.81, 10.48, 19.7], [2.03, 10.49, 19.71], [4.71, 6.76, 19.25], [2.14, 6.75, 19.24]], "relaxed_positions_A": [[0.9, 3.01, 7.88], [3.45, 4.54, 7.9], [3.45, 1.49, 7.9], [0.9, 0.0, 7.64], [4.31, 0.0, 10.25], [1.71, 4.56, 10.24], [1.71, 1.46, 10.24], [4.27, 3.01, 10.26], [0.89, 3.01, 12.65], [3.42, 4.52, 12.65], [3.42, 1.51, 12.65], [0.87, 0.0, 12.65], [4.26, 0.0, 15.08], [1.75, 4.46, 15.03], [1.65, 1.45, 15.11], [4.31, 3.03, 14.98], [0.86, 2.85, 17.8], [3.41, 4.67, 17.42], [3.43, 1.78, 17.25], [0.84, 11.72, 17.55], [0.9, 9.03, 7.88], [3.45, 10.56, 7.9], [3.45, 7.51, 7.9], [0.9, 6.02, 7.64], [4.31, 6.02, 10.25], [1.71, 10.58, 10.24], [1.71, 7.48, 10.24], [4.27, 9.03, 10.26], [0.89, 9.03, 12.65], [3.42, 10.54, 12.65], [3.42, 7.53, 12.65], [0.87, 6.02, 12.65], [4.26, 6.05, 15.01], [1.74, 10.51, 15.1], [1.66, 7.52, 15.08], [4.31, 9.08, 15.0], [0.87, 8.77, 18.01], [3.41, 10.56, 17.51], [3.44, 7.74, 17.25], [0.83, 5.7, 17.4], [3.42, 3.63, 30.81], [0.84, 3.37, 30.64], [0.84, 0.07, 30.18], [3.42, 11.97, 30.37], [4.72, 1.93, 29.28], [2.12, 1.93, 29.28], [2.06, 4.36, 28.72], [4.78, 4.36, 28.72], [0.84, 0.33, 27.62], [3.42, 0.23, 27.65], [0.84, 2.89, 27.19], [3.42, 2.79, 27.11], [4.8, 4.78, 26.1], [2.04, 4.78, 26.1], [4.63, 1.16, 25.52], [2.2, 1.16, 25.52], [0.84, 3.14, 24.48], [3.42, 3.07, 24.44], [3.42, 11.72, 24.03], [0.84, 11.62, 23.93], [2.21, 1.58, 22.94], [4.63, 1.58, 22.94], [4.62, 3.98, 22.36], [2.22, 3.97, 22.36], [3.42, 11.96, 21.33], [0.84, 11.91, 21.26], [3.42, 2.49, 20.86], [0.84, 2.42, 20.81], [2.21, 4.29, 19.71], [4.63, 4.29, 19.7], [2.18, 0.91, 19.28], [4.67, 0.91, 19.28], [0.84, 9.65, 30.81], [3.42, 9.39, 30.64], [3.42, 6.09, 30.18], [0.84, 5.95, 30.37], [2.14, 7.95, 29.28], [4.7, 7.95, 29.28], [4.64, 10.38, 28.72], [2.2, 10.38, 28.72], [3.42, 6.35, 27.62], [0.84, 6.25, 27.65], [3.42, 8.91, 27.19], [0.84, 8.81, 27.11], [2.21, 10.8, 26.1], [4.63, 10.8, 26.1], [2.05, 7.18, 25.52], [4.79, 7.18, 25.52], [3.42, 9.16, 24.48], [0.84, 9.06, 24.39], [0.84, 5.72, 24.01], [3.42, 5.64, 23.92], [4.78, 7.6, 22.86], [2.06, 7.6, 22.86], [2.04, 9.97, 22.3], [4.8, 9.97, 22.3], [0.84, 5.9, 21.32], [3.42, 5.85, 21.19], [0.84, 8.48, 20.75], [3.42, 8.49, 20.63], [4.81, 10.47, 19.73], [2.03, 10.47, 19.74], [4.71, 6.72, 19.26], [2.15, 6.71, 19.25]], "largest_force_eV_per_A": 0.014}, "run_times": ["structure search with the learned potential PET-MAD and D3 (104 atoms): 205 s on 16 vCPUs (AMD EPYC).", "r²SCAN+rVV10 relaxation of a slab in our DFT code, 7 runs (40 to 104 atoms): 66 to 510 s each on 16 vCPUs (AMD EPYC).", "r²SCAN+rVV10 single point of a slab in our DFT code, 7 runs (40 to 104 atoms): 68 to 482 s each on 16 vCPUs (AMD EPYC)."]}